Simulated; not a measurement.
{"formula": "InTaO4", "space_group": "P2/c", "property": "point defect", "of": {"defect": "Ho on In's site"}, "method": {"name": "HSE06 supercell at one k-point, with the atoms held where r²SCAN left them after a search in PBEsol, and corrected for its size, with the 4f electrons of Ho held in the core, as many as Ho³⁺ has", "program": "VASP 6.6.1, with our DFT code for the band gap and the permittivities, and pydefect 0.10.1 for the correction", "known_error": "This sort of defect wasn't checked systematically, but donors' levels deeper than 0.1 eV were 0.3 eV from measured ones on average, and anion vacancies' 0.5 eV; any level at which the 4f shell of Ho gains or loses an electron is missing, and so is any charge that needs one."}, "notes": ["Charges from +2 to −2 were calculated, in a supercell of 96 atoms whose images lie 11.3 Å apart. There, at one mean-value k-point, away from Γ, VASP relaxed 14 defect structures with PBEsol, and then, with r²SCAN, the best at each charge that the defect held. A relaxation stops, often at its first step in the second functional, once it is predicted to gain under 4 meV more in the first or 8 meV in the second, and that gain is counted. One that runs out of steps may have up to 50 meV left. The size correction (after Kumagai and Oba) uses a static permittivity of 15 to 21 by axis.", "VASP then ran HSE06 on three of the defect's structures and on the perfect cell, with the atoms held. Those are the states that were stable in r²SCAN or might become so, and the hybrid hasn't tested any other charge. The valence-band top is the perfect cell's highest level, moved by r²SCAN's step from its k-point to the true top, and the gap of 5.3 eV is HSE06's by our DFT code. These values leave out spin–orbit coupling, which hardly changes the ground state's gap.", "The 4f electrons of Ho are held in the core, so any band edge, level or trapping that they would bring is left out.", "An electron that might trap itself beside it wasn't sought. Only the nearest neighbours are listed, so longer bonds may be left out.", "In such a compound of Ta, HSE06's gap may be too wide as well as too narrow, and the levels' depths err with it.", "The remaining notes are on the crystal's structure and ground state.", "In a wide-gap oxide of Ti, V, Nb, Ta, Mo or W, the gap in r²SCAN is typically 0 to 15% below the measured edge of absorption, by our tests."], "caution": "Some of these results are doubtful; see the notes after them.", "structure": {"cell": {"a": 4.842, "b": 5.799, "c": 5.168, "beta": 91.31}, "sites": [["In", "2e", 0, 0.1771, 0.25], ["Ta", "2f", 0.5, 0.6732, 0.25], ["O", "4g", 0.2404, 0.1202, 0.5993], ["O", "4g", 0.2856, 0.397, 0.0633]], "relaxed_in": "r²SCAN", "starting_structure": "a measured one from the Crystallography Open Database"}, "values": {"host_band_gap_eV": 5.3, "stable_charges": null, "transition_levels": [{"charges": "+1/0", "above_valence_band_eV": null, "below_conduction_band_eV": null}]}, "ground_state": {"method": "r²SCAN", "program": "our DFT code", "energy_above_hull_meV_per_atom": 0, "magnetic_order": "none"}, "notes_on_the_results": {"notes": ["The study in r²SCAN has these doubts. A hole traps itself beside it by 0.62 eV, and in the perfect crystal by 0.60 eV, so the defect hardly binds it, and the energy and levels at a charge of +1 aren't counted. The hybrid ran only on its structures, so a level beside a charge of +1 isn't settled here either.", "As the Fermi level rises through the gap, the defect's charge seems to go from +1 to 0. (+1/0) isn't settled, and came out 0.38 eV above the valence-band top and 4.92 eV below the conduction-band bottom. No negative state was found to be stable in the gap.", "Counting from the valence-band top, the study from r²SCAN's energies, in the same gap, has (+1/0) at 0.62 eV. That study's energy at a charge of +1 isn't plain r²SCAN's, whose self-interaction tends to spread a carrier. The trapped hole's energy is taken from its orbital, as calculated in the same structure without that carrier. Not all of that study's levels are settled.", "At a charge of 0, it has 6 O at 2.17 to 2.32 Å, where In had 6 O at 2.13 to 2.23 Å. At a charge of +1, with one unpaired electron and 73% of the atoms' spin on one O, it has 6 O at 2.12 to 2.40 Å, where In had 6 O at 2.13 to 2.23 Å.", "At a charge of +2, HSE06 leaves a force of 1.1 eV/Å, net of any in the perfect cell, on an atom of a localised state that misses being stable by 0.08 eV, so that state might gain up to some tenths of an eV by relaxing. With self-interaction taken out, the study in r²SCAN traps a hole 0.62 eV from the valence-band top, at a charge of +1. Methods can differ by half an eV or more on such a carrier, even on one structure."]}, "run_times": {"this_property": ["Our DFT code, r²SCAN single point (12 atoms, 72 k-points): 6 s on 4 vCPUs (AMD EPYC 9R45).", "Our DFT code, HSE06 single point with band energies (12 atoms, 36 k-points, bands at 8 k-points): 49 s on 16 vCPUs (AMD EPYC).", "Our DFT code, r²SCAN single point with band energies (12 atoms, 128 k-points, bands at 4 k-points): 11 s on 4 vCPUs (AMD EPYC).", "Our DFT code, r²SCAN DFPT Γ-point phonons, permittivity and Born charges with their ground state (12 atoms, 72 k-points, further k-points of its own for the field's response): 18 s on 16 vCPUs (AMD EPYC).", "pydefect, finite-size charge corrections, 21 runs: 2 to 3 s each on 4 vCPUs (AMD EPYC), summing to 51 s.", "Its runs, timed or not, include those on the perfect crystal, and the semilocal search for the defect's structures."]}}